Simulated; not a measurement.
{"formula": "Sr3Au4Sn2", "space_group": "C2/m", "property": "electric field gradients and quadrupole couplings", "method": {"name": "r²SCAN", "program": "dft", "known_error": "These runs use's own PAW data, which differ from the ground state's."}, "notes": ["The gradients are for atoms at rest. Vzz is the tensor's principal value of largest size. A coupling is the size of eQVzz/h, for the isotope's tabulated quadrupole moment Q (Stone, IAEA, INDC(NDS)-0833, 2021). A site's number counts its element's sites in the structure's order.", "Spin–orbit coupling is left out, which can move the gradients at and beside Au and Sn. In our tests it moved some heavy elements' by next to nothing, and Bi's in Bi₂Se₃ by over half."], "caution": "Some of these results are doubtful; see the notes after them.", "structure": {"cell": {"a": 11.71, "b": 4.726, "c": 9.301, "beta": 112.52}, "sites": [["Sr", "2a", 0, 0, 0], ["Sr", "4i", 0.3644, 0, 0.3064], ["Au", "4i", 0.0903, 0, 0.4235], ["Au", "4i", 0.279, 0, 0.9359], ["Sn", "4i", 0.3394, 0, 0.6719]], "relaxed_in": "r²SCAN", "starting_structure": "a calculated one from the Alexandria database"}, "values": {"sites": {"Sr1": {"Vzz_1e21_V_per_m2": -2.74, "asymmetry": 0.04, "isotope": "87Sr", "quadrupole_coupling_size_MHz": 20.2, "highest_NQR_line_MHz": 3.37}, "Sr2": {"Vzz_1e21_V_per_m2": 2.39, "asymmetry": 0.09, "isotope": "87Sr", "quadrupole_coupling_size_MHz": 17.6, "highest_NQR_line_MHz": 2.94}, "Au1": {"Vzz_1e21_V_per_m2": 15.8, "asymmetry": 0.55, "Vzz_axis": "towards a neighbouring Sn", "isotope": "197Au", "quadrupole_coupling_size_MHz": 209, "highest_NQR_line_MHz": 110}, "Au2": {"Vzz_1e21_V_per_m2": 37.3, "asymmetry": 0.29, "Vzz_axis": "at 84° to its shortest bond (to Sn)", "isotope": "197Au", "quadrupole_coupling_size_MHz": 494, "highest_NQR_line_MHz": 250}, "Sn": {"Vzz_1e21_V_per_m2": 15.8, "asymmetry": 0.49}}}, "ground_state": {"method": "r²SCAN", "program": "dft", "energy_above_hull_meV_per_atom": 46, "magnetic_order": "none"}, "notes_on_the_results": {"notes": ["By Löwdin's projections in the DFT code, Au1's d orbitals hold 9.64 electrons, and dxy + dx²−y² − (dxz + dyz)/2 − dz² is −0.01, with z along the axis of Vzz; Au2's d orbitals hold 9.70 electrons, and dxy + dx²−y² − (dxz + dyz)/2 − dz² is −0.03, with z along the axis of Vzz. These counts move charge from anions to cations, so they compare only between sites with like neighbours, and to about 0.03 electron. A positive imbalance makes Vzz more positive, but uneven p orbitals, which aren't counted, often outweigh it.", "The gradient at Au1 and Au2 is less sure than the known error says. Those of linear gold(I) were 11 to 38% too small, and those of square-planar gold(III) up to 1.9 mm/s off, most of all where the measured one is near zero.", "At Sr1, Sr2 and Sn, a coarser mesh of k-points may change the gradient by up to a quarter, or by 0.04 × 10²¹ V/m² where it is small."]}, "run_times": {"this_property": ["r²SCAN single point with electric field gradients (9 atoms, 1,728 k-points): 1.7 min on 16 vCPUs (Intel Xeon).", "r²SCAN single point with electric field gradients on a coarser k-mesh as a check (9 atoms, 810 k-points): 4.0 min on 4 vCPUs (Intel Xeon).", "r²SCAN single point (9 atoms, 480 k-points): 21 s on 16 vCPUs (AMD EPYC).", "Together these used 49 vCPU-minutes."]}}